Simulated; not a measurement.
{"formula": "MgFeIn4", "space_group": "Pmma", "property": "relaxed structure and formation energy", "method": {"name": "r²SCAN", "program": "dft", "known_error": "On magnetic metals in our tests, it missed measured formation enthalpies by 0.08 eV per atom and volumes by 2% on average. Its competing phases and elements may have used any of our builds. Put on one zero, their energies agreed within 0.13 meV per atom in nine of ten, but about one magnetic run in fifty ended in another state."}, "notes": ["The hull is built from a list of measured and predicted phases of these elements, in the same method. Most of those were relaxed by a learned potential and then loosely by DFT, which in a few left the potential's cell as it was.", "In our tests the cohesive energies of 22 transition metals missed by 0.4 eV per atom on average, and a compound carries its elements' errors in proportion.", "The states at the Fermi level are averaged over about 0.1 eV.", "A label such as In1 counts that element's sites, in the structure's order.", "Our list of phases has no other structure of this formula, so none was compared.", "r²SCAN puts the magnetic metals Cr, Fe and Co too low in energy beside many of their compounds, so one that has been made can seem unstable, most of all where that element is among its competing phases. In our tests, the formation energies of CoSb, Co₂P, Zr₂Co, HfCo₂, FeGe, FeSi and Cr₃Si lay about 0.1 to 0.2 eV per atom above measured ones, but those of Pt's alloys with Cr or Fe (CrPt₃, FePt, FePt₃ and Fe₃Pt) lay about as far below.", "r²SCAN can give a metal moments that are too large, or that the real one lacks, and can choose the wrong order."], "caution": "Some of these results are doubtful; see the notes after them.", "values": {"formation_energy_eV_per_atom": 0.059, "energy_above_hull_meV_per_atom": 115, "cohesive_energy_eV_per_atom": 2.6, "band_gap_eV": 0.0, "states_at_fermi_level_per_eV_per_atom": 0.34, "unenhanced_sommerfeld_coefficient_mJ_per_K2_per_mol_of_atoms": 0.79, "density_g_per_cm3": 6.77, "volume_Å3_per_atom": 22.06, "magnetic_order": "antiferromagnetic", "kind_of_order_is_decided_in_this_method": true, "net_moment_μB_per_formula_unit": 0.0, "dimensions_of_bonding": 3, "is_polar": false, "nearest_neighbours_Å": {"Fe–In": 2.65, "Mg–Fe": 2.82}, "neighbours": {"Mg": "1 Fe at 2.82 Å and 10 In (2 at 3.13, 4 at 3.17 and 4 at 3.60 Å)", "Fe": "8 In (2 at 2.65, 4 at 2.77 and 2 at 2.89 Å) and 1 Mg at 2.82 Å", "In1": "2 Fe at 2.65 Å (180° apart) and 8 In (4 at 3.10 and 4 at 3.14 Å)", "In2": "2 Fe at 2.89 Å, 6 In (4 at 3.10 and 2 at 3.31 Å) and 2 Mg at 3.13 Å", "In3": "2 Fe at 2.77 Å, 6 In at 2.91 to 3.49 Å and 4 Mg (2 at 3.17 and 2 at 3.60 Å)"}, "shortest_distances_of_other_pairs_Å": {"Mg–Mg": 3.98, "Fe–Fe": 3.98}, "lowest_mixture_of_other_formulas": [{"formula": "Mg2In5", "space_group": "P4/mbm", "share_of_atoms": 0.583, "formation_energy_eV_per_atom": -0.096, "structure_is_by_analogy": true}, {"formula": "In", "share_of_atoms": 0.25}, {"formula": "Fe", "share_of_atoms": 0.167}], "energy_above_that_mixture_meV_per_atom": 115}, "structure": {"cell": {"a": 9.065, "b": 3.984, "c": 7.331}, "sites": [["Mg", "2e", 0.25, 0, 0.4296], ["Fe", "2e", 0.25, 0, 0.8138], ["In", "2a", 0, 0, 0], ["In", "2f", 0.25, 0.5, 0.0994], ["In", "4j", 0.0682, 0.5, 0.6796]], "relaxed_in": "r²SCAN", "before_relaxation": {"source": "a guess, made by putting other elements into a known structure and scaling its cell", "space_group": "Pmma", "cell": {"a": 8.178, "b": 4.22, "c": 7.366}, "sites": [["Mg", "2e", 0.25, 0, 0.3858], ["Fe", "2e", 0.25, 0, 0.8151], ["In", "2a", 0, 0, 0], ["In", "2f", 0.25, 0.5, 0.0418], ["In", "4j", 0.072, 0.5, 0.7015]]}}, "notes_on_the_results": {"notes": ["DFT reaches this structure both by itself and after a learned potential has taken the relaxation's first steps. No distortion of lower symmetry was looked for, except any that an order of spins or orbitals brings, so the crystal may be unstable against one.", "The crystal's relaxation moved far from the starting structure.", "The formation energy is relative to hcp Mg, ferromagnetic bcc Fe and tetragonal In."]}, "run_times": {"relaxation_and_ground_state": ["The learned potential PET-OMat, first guess at the structure, which DFT may not use (12 atoms): 7 s on 4 vCPUs (AMD EPYC).", "r²SCAN single point, 3 runs (12 atoms): from 15 s (168 k-points, light settings) to 20 s (32 k-points, spin-polarised) on 4 vCPUs (AMD EPYC), summing to 52 s.", "r²SCAN single point, 31 runs (spin-polarised): from 10 s (12 atoms, 168 k-points, light settings) to 29 s (12 atoms, 320 k-points) on 16 vCPUs (AMD EPYC), summing to 8.5 min.", "r²SCAN relaxation, 5 runs (12 atoms, spin-polarised): from 10 s (60 k-points, 2 steps) to 36 s (144 k-points, 10 steps) on 16 vCPUs (AMD EPYC), summing to 2.0 min.", "r²SCAN single point with band energies (12 atoms, 320 k-points, bands at 186 k-points, spin-polarised): 57 s on 16 vCPUs (AMD EPYC).", "Together these used 3.1 vCPU-hours."]}}